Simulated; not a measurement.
{"formula": "Sr4SnBiO", "space_group": "Cmcm", "property": "electric field gradients and quadrupole couplings", "method": {"name": "r²SCAN+rVV10", "program": "dft", "known_error": "These runs use the DFT code's usual PAW data, as the ground state did."}, "notes": ["Spin–orbit coupling is left out, which can move the gradients at and beside Sn and Bi. In our tests it moved some heavy elements' by next to nothing, and Bi's in Bi₂Se₃ by over half.", "The gradients are those of the magnetic state, whose order, uneven filling of the orbitals or slight distortion can give a site a gradient or an asymmetry that the structure's symmetry forbids. Where it makes a site's atoms differ, the largest is given. An NQR line leaves out the hyperfine field of that order, which would split it."], "caution": "Some of these results are doubtful; see the notes after them.", "values": {"sites": {"Sr1": {"Vzz_1e21_V_per_m2": 1.0, "asymmetry": 0.08, "isotope": "87Sr", "quadrupole_coupling_size_MHz": 7.39, "highest_NQR_line_MHz": 1.23}, "Sr2": {"Vzz_1e21_V_per_m2": 1.15, "asymmetry": 0.71, "isotope": "87Sr", "quadrupole_coupling_size_MHz": 8.5, "highest_NQR_line_MHz": 1.36}, "Sr3": {"Vzz_1e21_V_per_m2": -10.3, "asymmetry": 0.18, "isotope": "87Sr", "quadrupole_coupling_size_MHz": 75.9, "highest_NQR_line_MHz": 12.6}, "Sn": {"Vzz_1e21_V_per_m2": 12.1, "asymmetry": 0.34}, "Bi": {"Vzz_1e21_V_per_m2": -2.01, "asymmetry": 0.13, "Vzz_axis": "along b (towards a neighbouring Sr)", "isotope": "209Bi", "quadrupole_coupling_size_MHz": 20.5, "highest_NQR_line_MHz": 3.41}, "O": {"Vzz_1e21_V_per_m2": 3.76, "asymmetry": 0.0, "isotope": "17O", "quadrupole_coupling_size_MHz": 2.32, "highest_NQR_line_MHz": 0.697}}}, "structure": {"cell": {"a": 7.118, "b": 17.226, "c": 7.103}, "sites": [["Sr", "4c", 0, 0.0844, 0.25], ["Sr", "4c", 0, 0.4155, 0.25], ["Sr", "8d", 0.25, 0.25, 0], ["Sn", "4c", 0, 0.887, 0.25], ["Bi", "4c", 0, 0.6122, 0.25], ["O", "4c", 0, 0.2493, 0.25]], "relaxed_in": "r²SCAN+rVV10", "starting_structure": "a calculated one from the Alexandria database"}, "ground_state": {"method": "r²SCAN+rVV10", "program": "dft", "energy_above_hull_meV_per_atom": 97, "magnetic_order": "antiferromagnetic", "kind_of_order_is_decided_in_this_method": false}, "notes_on_the_results": {"notes": ["The gradients are for atoms at rest. Vzz is the tensor's principal value of largest size. A coupling is the size of eQVzz/h, for the isotope's tabulated quadrupole moment Q (Stone, IAEA, INDC(NDS)-0833, 2021, and for Bi arXiv:2503.19488). A site's number counts its element's sites in the structure's order.", "At Bi, a coarser mesh of k-points changes the gradient by 23%.", "By Löwdin's projections in the DFT code, Bi's p orbital along the axis of Vzz holds 1.31 electrons, and the two across it 1.31 each on average. These counts move charge from anions to cations, so they compare only between sites with like neighbours, and to about 0.03 electron. In our tests an imbalance of under 0.2 electron followed the gradient poorly.", "At Sr1, Sr2, Sr3, Sn and O, a coarser mesh of k-points may change the gradient by up to a quarter, or by 0.04 × 10²¹ V/m² where it is small.", "The remaining notes are on the crystal's structure and ground state.", "The magnetic order is undecided, since the lowest states are too close to rank with confidence. Only some starts reach its moments, and DFT often gives such a metal moments that the real one lacks, so this one's may not be real.", "Spin–orbit coupling takes the ground state's largest spin moment from 0.19 to 0.12 μB."]}, "run_times": {"this_property": ["r²SCAN+rVV10 single point with electric field gradients (28 atoms, 150 k-points, spin-polarised): 50 s on 16 vCPUs (Intel Xeon).", "r²SCAN+rVV10 single point with electric field gradients on a coarser k-mesh as a check (28 atoms, 60 k-points, spin-polarised): 26 s on 16 vCPUs (Intel Xeon).", "r²SCAN+rVV10 single point (28 atoms, 100 k-points, spin-polarised): 2.2 min on 16 vCPUs (AMD EPYC).", "Together these used 56 vCPU-minutes."]}}